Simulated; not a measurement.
{"title": "Diffusion of La through W, by vacancies", "series": ["Guests in W, on the host's site", "La in elemental metals, on the host's site"], "method": "Plane-wave PAW DFT in our DFT code, in a neutral periodic cell of the ideal crystal, of fixed size, at 0 K, with no zero-point energy or spin–orbit coupling. The learned potential PET-OMat-S 1.0 proposed starting structures, and gives none of the values. r²SCAN relaxed them with quicker settings: a 2×2×2 k-mesh, a smearing of 0.2 eV, coarser grids, larger cores for a host's late metals, and plane waves that fade out around 390 eV. r²SCAN's energies are single points at those structures, on a 5×5×5 mesh (interpolated from a coarser one) with that cutoff at 390 eV and a search for lower electronic and magnetic states, and are extrapolated from a smearing of 0.1 eV to none. PBEsol, RPBE and optB86b-vdW gave single points on the coarse mesh, with spin only where r²SCAN has moments and with those structures stretched to each one's own lattice, and take r²SCAN's correction for the mesh.", "search": "The potential found 3 forms and tried 16 paths between them. r²SCAN then made 4 relaxations, screened the saddles that could matter by single points, and made 1 climbing-image elastic band, from bent starts. No saddle's vibrations were calculated. The search allows one vacancy, within 5.0 Å of the guest, and at most one host atom on a wrong site, so it leaves out clusters of vacancies. This is diffusion through the perfect lattice, while in a real film grain boundaries are often much faster.", "definitions": "The migration barrier is the highest saddle of the lowest path found on which the guest can travel without end, over the defect's lowest form. The pair has to travel as a whole, so the vacancy must also get round the guest, or leave it and come back. A binding energy is positive where the two attract. The activation energies are the highest saddle over the lone guest on its site, with and without the cost of making the vacancy, and hold at low temperature while few guests are paired. But where a vacancy costs less than the binding energy, most guests on these sites are paired in equilibrium, so the one with equilibrium vacancies counts from the pair, and equals the migration barrier. Clusters aren't allowed for. A guest that prefers another sort of site has to pay that difference too. A removed host atom joins the host. A relaxation volume is by how much the defect would swell a free crystal, and directions are on the conventional cell's three axes.", "known_errors": "Against measurements, the main method's activation energies were 7% off on average (0.23 eV, and at worst 32% too low, for Pt in Pt) for self-diffusion in 9 metals, and 6% off on average (0.22 eV, and at worst 17% too high, for Al in Zr) for 14 solutes in Ni, W, Ti and Zr. Differences between guests in one host were off by 0.28 eV, which is 74% of their mean size, and 10 of the 11 over 0.3 eV had the right sign. That misses our mark for the differences. The barrier wasn't checked apart from the other terms. In tests, a final mesh 1.6 times as dense moved 9 barriers by 0.01 eV on average (0.4% of their size, and 0.03 eV at most), and 21 vacancies' formation energies by 0.03 eV on average (1.4% of their size, and 0.13 eV at most). Cells of twice the size moved 14 barriers by 0.09 eV on average (3.0% of their size, and 0.39 eV at most), and 12 vacancies' formation energies by 0.07 eV on average (2.3% of their size, and 0.29 eV at most). VASP in our DFT code's place moved 7 barriers by 0.01 eV on average (0.3% of their size, and 0.02 eV at most), and 4 vacancies' formation energies by 0.01 eV on average (0.3% of their size, and 0.02 eV at most). The search can miss a lower path or form. Of 53 routes that a test searched again, twice as hard and with other potentials, 4 ended with a saddle or a resting form over 0.1 eV lower, and 2 with one that much higher, by up to 23% of the barrier. Binding energies are less sure in proportion. The denser mesh moved 7 of them by 0.03 eV on average (9% of their size, and 0.06 eV at most), and the larger cells moved 10 by 0.04 eV (10%, and 0.14 eV at most).", "doubts": ["Some of these results are doubtful; see the notes after them."], "host": {"name": "W", "structure": "body-centred cubic", "space_group": "Im-3m (229)", "r²SCAN lattice constants, Å": [3.169, 3.169, 3.169], "r²SCAN bulk modulus, GPa": 319, "supercell": "108 sites, at least 13.44 Å from their images"}, "values": {"migration barrier, eV": {"r²SCAN": 3.07, "PBEsol": 2.71, "RPBE": 2.7, "optB86b-vdW": 2.64}, "vacancy's formation energy, eV": {"r²SCAN": 3.61, "PBEsol": 3.41, "RPBE": 3.24, "optB86b-vdW": 3.27}, "activation energy with equilibrium vacancies, eV": {"r²SCAN": 4.86, "PBEsol": 4.72, "RPBE": 4.34, "optB86b-vdW": 4.53}, "binding energy of the lowest pair, eV": {"r²SCAN": 1.82, "PBEsol": 1.4, "RPBE": 1.61, "optB86b-vdW": 1.39}, "activation energy at a fixed concentration of vacancies, eV": {"r²SCAN": 1.25, "PBEsol": 1.31, "RPBE": 1.1, "optB86b-vdW": 1.26}, "r²SCAN binding energy of a pair 4.48 Å apart, partly with the quicker settings, eV": 0.22, "the path's highest hop that moves the guest": {"in which": "an atom of W moves 2.7 Å and the guest moves 1.34 Å", "its top over the lowest pair, eV": {"r²SCAN": 3.07, "PBEsol": 2.71, "RPBE": 2.7, "optB86b-vdW": 2.64}}, "directions": "That barrier is for travel in all three dimensions.", "agreement": "r²SCAN, PBEsol, RPBE and optB86b-vdW put the migration barrier from 2.64 to 3.07 eV, a spread of 14% of r²SCAN's value."}, "rates": {"about": "Each is log₁₀ of a rate in s⁻¹, as ν exp(−E/kT) with that functional's energy. ν is 3 THz, the frequency in a sine-shaped well of the limiting hop's r²SCAN height, length and mass. That leaves out the entropy and the number of equivalent hops, which can add two or more decades, and an error of 0.1 eV is 0.75 decades at 400 °C.", "one pair's passages over the highest saddle": {"100 °C": {"r²SCAN": -29.0, "PBEsol": -24.2, "RPBE": -24.0, "optB86b-vdW": -23.2}, "400 °C": {"r²SCAN": -10.5, "PBEsol": -7.8, "RPBE": -7.8, "optB86b-vdW": -7.3}, "800 °C": {"r²SCAN": -1.9, "PBEsol": -0.3, "RPBE": -0.2, "optB86b-vdW": 0.1}}, "one guest atom's, with equilibrium vacancies": {"100 °C": {"r²SCAN": -53.2, "PBEsol": -51.3, "RPBE": -46.1, "optB86b-vdW": -48.7}, "400 °C": {"r²SCAN": -23.9, "PBEsol": -22.9, "RPBE": -20.0, "optB86b-vdW": -21.4}, "800 °C": {"r²SCAN": -10.3, "PBEsol": -9.7, "RPBE": -7.9, "optB86b-vdW": -8.8}}}, "the lowest form, in r²SCAN": {"form": "The guest lies off the sites, 1.37 Å from the nearest. Empty sites: W (1.4 Å from the guest), W (1.4 Å from the guest).", "guest's nearest atoms' distances, Å": {"W": [2.76, 2.76, 2.76, 2.76, 2.76, 2.76, 3.46, 3.46, 3.46, 3.46, 3.46, 3.46]}, "guest's Bader charge, e": 0.62, "guest's Bader volume, Å³": 19.2, "guest's moment, μB": 0.0, "relaxation volume, Å³": 3.3, "atoms around the guest (x y z from it, Å)": "W 2.49 -0.84 -0.84; W -2.48 0.84 0.84; W 0.84 0.85 -2.49; W 0.84 -2.49 0.85; W -0.84 -0.84 2.49; W -0.84 2.49 -0.84; W -2.37 -2.38 0.82; W -2.37 0.82 -2.38; W 2.37 2.38 -0.81; W 2.37 -0.81 2.38; W 0.82 -2.38 -2.38; W -0.81 2.38 2.38"}, "the highest saddle, in r²SCAN": {"on a hop in which": "an atom of W moves 2.7 Å and the guest moves 1.34 Å", "guest's nearest atoms' distances, Å": {"W": [2.76, 2.76, 2.77, 2.85, 2.87, 2.87, 2.97, 3.09, 3.13, 3.19, 3.19, 3.32, 3.32, 3.33]}, "guest's Bader charge, e": 0.56, "guest's Bader volume, Å³": 17.6, "guest's moment, μB": 0.0, "relaxation volume, Å³": 4.2, "atoms around the guest (x y z from it, Å)": "W 1.74 1.50 -1.52; W -1.52 1.50 1.75; W -1.52 -1.74 -1.52; W 1.72 1.49 1.72; W -1.50 -1.74 1.72; W 1.72 -1.74 -1.51; W 1.71 -1.73 1.71; W -2.07 0.98 -2.08; W 0.10 3.13 0.10; W -3.18 -0.16 0.15; W 0.14 -0.17 -3.18; W 3.31 -0.13 0.11; W 0.11 -0.13 3.31; W 0.10 -3.32 0.10"}, "path": {"about": "Energies here are r²SCAN's with the quicker settings, over form A, which is the lowest with the final ones. These hops can be repeated without end, and each round advances the guest by 1.58 Å along [0 0 1] on average.", "forms": {"A": {"energy, eV": 0.0, "form": "The guest lies off the sites, 1.37 Å from the nearest. Empty sites: W (1.4 Å from the guest), W (1.4 Å from the guest)."}, "B": {"energy, eV": 1.59, "form": "The guest is on a site of W, 0.05 Å from its centre. Empty site: W (4.4 Å from the guest)."}}, "hops": [{"from": "A", "to": "B", "in which": "an atom of W moves 2.7 Å and the guest moves 1.34 Å", "top, eV": 2.99}, {"from": "B", "to": "A", "in which": "an atom of W moves 2.7 Å and the guest moves 1.34 Å", "top, eV": 2.99}]}, "notes_on_the_results": {"doubts": ["In r²SCAN the guest and a vacancy on the W sites still attract by 0.22 eV when 4.48 Å apart. If that comes from the cell's size, that site's solution, binding and activation energies are off by up to as much."]}, "run_times": ["r²SCAN relaxation of the perfect supercell, in our DFT code (108 atoms): 88 s on 16 vCPUs (AMD EPYC).", "r²SCAN single points at the full cutoff, on the fine mesh with a search for lower electronic states, and on the coarse mesh, in our DFT code, 2 runs (107 to 108 atoms): 677 to 700 s each on 16 vCPUs (AMD EPYC).", "single points in PBEsol, RPBE, optB86b-vdW, in our DFT code, 4 runs (107 to 108 atoms): 167 to 322 s each on 8 vCPUs (AMD EPYC).", "relaxations of a reference crystal or molecule in each functional, in our DFT code, 4 runs (1 to 4 atoms): 4 to 21 s each on 8 vCPUs (AMD EPYC).", "a search for forms and paths with the learned potential PET-OMat-S 1.0, which only proposes structures (107 atoms): 237 s on 8 vCPUs (AMD EPYC).", "a stretch of the search for the lowest path, which is many r²SCAN relaxations and elastic bands, in our DFT code (107 atoms): 707 s on 16 vCPUs (AMD EPYC).", "r²SCAN single points at the full cutoff, on the fine mesh with a search for lower electronic states, and on the coarse mesh, in our DFT code, 3 runs (107 to 108 atoms): 39 to 51 s each on one H100.", "a search for single sites' forms with the learned potential PET-OMat-S 1.0, which only proposes structures, 2 runs (107 to 108 atoms): 41 to 94 s each on 4 vCPUs (AMD EPYC).", "r²SCAN relaxations of one site, in our DFT code, 2 runs (107 to 108 atoms): 89 to 191 s each on 8 vCPUs (AMD EPYC)."]}